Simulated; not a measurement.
{"formula": "PdCrO2", "space_group": "R-3m", "property": "relaxed structure and ground state", "method": {"name": "r²SCAN", "program": "VASP 6.6.1", "in_general": "The crystal is relaxed with density functional theory in VASP, a plane-wave PAW code, using r²SCAN, a meta-GGA functional, with spin. DFT starts from a learned potential's guess (PET-MAD or PET-OMat) where that lies near the starting structure, and from the starting structure too where the guess goes far. A few collinear magnetic orders are tried wherever a moment survives, and the relaxation keeps the starting symmetry unless such an order lowers it. All this is at 0 K, for perfectly ordered crystals, without zero-point energy, spin–orbit coupling, a Hubbard U or long-range dispersion forces. VASP gives the energies, forces and stresses, and our own optimiser moves the atoms and the cell, with the stress corrected for the finite cutoff.", "caveats": ["In our tests r²SCAN made most magnetic metals' net moments too large, a few by over half. A weak moment can be several times too large, and even a large one may not be real.", "The ground state's runs didn't search the filling of the open d or f shell, so a state of lower energy, perhaps with a gap, may have been missed."]}, "notes": ["In our tests r²SCAN made most magnetic metals' net moments too large, a few by over half. A weak moment can be several times too large, and even a large one may not be real."], "caution": "Some of these results are doubtful; see the notes after them.", "structure": {"cell": {"a": 2.92, "c": 18.167}, "sites": [["Pd", "3a", 0, 0, 0], ["Cr", "3b", 0, 0, 0.5], ["O", "6c", 0, 0, 0.1107]], "relaxed_in": "r²SCAN", "starting_structure": "a calculated one from the Materials Project", "before_relaxation": {"space_group": "R-3m", "cell": {"a": 2.944, "c": 18.058}, "sites": [["Pd", "3a", 0, 0, 0], ["Cr", "3b", 0, 0, 0.5], ["O", "6c", 0, 0, 0.1113]]}}, "values": {"volume_Å3_per_atom": 11.18, "density_g_per_cm3": 7.07, "formation_energy_eV_per_atom": -1.705, "cohesive_energy_eV_per_atom": 5.0, "band_gap_eV": 0.0, "magnetic_order": "antiferromagnetic", "net_spin_moment_μB_per_formula_unit": 0.0, "largest_atomic_spin_moment_μB": 2.34}, "notes_on_the_results": {"notes": ["Relaxed PdCrO₂: space group R-3m, 4 atoms in the primitive cell, 11.18 Å³ per atom, 7.07 g/cm³", "Neighbours: Pd has 2 O at 2.01 Å (180° apart) and 6 Pd at 2.92 Å. Cr has 6 O at 1.97 Å [CrO₆ octahedron, angles 84 to 96°]. O has 3 Cr at 1.97 Å and 1 Pd at 2.01 Å. The shortest Cr–Cr distance is 2.92 Å and Pd–Cr 3.47 Å.", "Formation energy: −1.705 eV per atom, from fcc Pd (space group Fm-3m, ferromagnetic in r²SCAN, unlike the real metal; the moments lower it by about 10 meV per atom), antiferromagnetic bcc Cr (space group Im-3m) and O₂ molecules.", "Magnetism: antiferromagnetic, with no net moment. Spins are opposed in 2/3 of the Cr–Cr pairs at 2.92 Å. The spins form alternating (101) layers, 2.5 Å apart. The moments within atomic spheres, whose radii are about 0.4 of each atom's shortest bond and so grow with it, are Cr ±2.34 μB.", "This is the lowest state found from 11 collinear starts. On the structure relaxed from parallel spins, rougher runs with fewer k-points give the states these energies in meV per Cr, by the share of Cr–Cr pairs that are opposed: 2/3 at 2.95 Å, 1/3 at 5.10 Å and 2/3 at 6.25 Å, −26; this order (2/3 at 2.95 Å, 2/3 at 5.10 Å and 1/3 at 6.25 Å), −22; 2/3 at 2.95 Å, 2/3 at 5.10 Å and 2/3 at 6.25 Å, −18.6; 2/3 at 2.95 Å, 1/3 at 5.10 Å and 1/3 at 6.25 Å, −15.4; parallel, 0. With each relaxed and with the full k-points, this state lies 39 meV per Cr below parallel spins. The order that is lowest in the list ends 0.1 meV per Cr above this one. The list leaves out further states, from −15.1 up.", "By our own fit to the orders' energies, the Cr–Cr pairs at 2.95 Å favour opposed spins, yet this order has 1/3 of them parallel. So a non-collinear order, which this search leaves out, may be lower on the undistorted crystal, although this order's distortion can make up for that.", "This order strains the crystal by up to 0.9%, which is averaged out in the structure above.", "Band gap (r²SCAN): none, so it is a metal. Its electrons could fill whole bands, but these overlap the next by at least 1.60 eV. The density of states at the Fermi level, averaged over about 0.1 eV, is 0.12 per eV per atom."], "on_the_method": {"caveats": ["By our own fit to the orders' energies, the Cr–Cr pairs at 2.95 Å favour opposed spins, yet this order has 1/3 of them parallel. So a non-collinear order, which this search leaves out, may be lower on the undistorted crystal, although this order's distortion can make up for that."]}}, "run_times": {"this_calculation": ["VASP, r²SCAN single point, 10 runs (light settings): from 34 s (4 atoms, 100 k-points, spin-polarised) to 3.7 min (8 atoms, 196 k-points, spin-polarised) on 4 vCPUs (Intel Xeon), summing to 17 min.", "VASP, r²SCAN single point, 7 runs (spin-polarised): from 3.1 min (16 atoms, 98 k-points, light settings) to 18 min (16 atoms, 400 k-points, light settings) on 16 vCPUs, summing to 47 min.", "VASP, r²SCAN single point, 2 runs (16 atoms, 784 k-points, spin-polarised): 25 to 43 min each on 32 vCPUs (AMD EPYC).", "The learned potential PET-OMat, finite-difference Hessian to precondition DFT's relaxation, 7 runs: from 9 s (4 atoms) to 12 s (16 atoms) on 4 vCPUs (Intel Xeon), summing to 70 s.", "VASP, r²SCAN relaxation (4 atoms, 400 k-points, spin-polarised, 3 steps): 3.4 min on 4 vCPUs (Intel Xeon).", "VASP, r²SCAN relaxation, 4 runs (spin-polarised): from 5.5 min (4 atoms, 3,136 k-points, 2 steps) to 22 min (16 atoms, 100 k-points, 3 steps) on 16 vCPUs, summing to 53 min.", "VASP, r²SCAN relaxation, 2 runs (16 atoms, 784 k-points, spin-polarised): 40 min (2 steps) and 93 min (3 steps) on 32 vCPUs (AMD EPYC).", "VASP, r²SCAN single point with band energies (8 atoms, 588 k-points, bands at 333 k-points, spin-polarised): 8.3 min on 16 vCPUs (AMD EPYC).", "Together these used 137 vCPU-hours."]}}